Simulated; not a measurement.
{"formula": "Zr5AlSn2", "space_group": "I4/mcm", "property": "phonon-limited electrical resistivity", "method": {"name": "An attempt at harmonic phonons and their coupling to each spin's electrons by linear response in PBEsol, without spin–orbit coupling", "program": "dft", "known_error": "It leaves out magnons and disorder of the spins, and in our tests it gave 0.24 to 0.79 times the measured resistivities of seven magnets that are ordered at 300 K, and Fe's current a polarisation of 21%, against 77% measured in a film (arXiv:2412.20531)."}, "notes": ["It's in PBEsol since we don't run r²SCAN's linear response on magnets."], "caution": "The crystal's structure or ground state is in some doubt; see the notes after the results.", "values": {"resistivity_300K_microohm_cm": null}, "structure": {"cell": {"a": 11.233, "c": 5.538}, "sites": [["Zr", "4b", 0, 0.5, 0.25], ["Zr", "16k", 0.077, 0.2146, 0], ["Al", "4a", 0, 0, 0.25], ["Sn", "8h", 0.1637, 0.6637, 0]], "relaxed_in": "r²SCAN", "starting_structure": "a calculated one from the Materials Cloud three-dimensional crystals database, as copied in the data set Massive Atomic Diversity"}, "ground_state": {"method": "r²SCAN", "program": "dft", "energy_above_hull_meV_per_atom": 0, "magnetic_order": "ferromagnetic", "kind_of_order_is_decided_in_this_method": false}, "notes_on_the_results": {"notes": ["No value is given. PBEsol loses its moments, so the response would be of another state than the ground state's. Either state may be the real one.", "The remaining notes are on the crystal's structure and ground state.", "The magnetic order is undecided, since the lowest states are too close to rank with confidence. DFT often gives a metal weak moments that the real one lacks, so this one's may not be real."]}, "run_times": {"this_property": ["PBEsol single point, 2 runs (16 atoms): 15 s (24 k-points, spin-polarised) and 23 s (320 k-points) on 4 vCPUs (AMD EPYC).", "PBEsol single point (16 atoms, 320 k-points, spin-polarised): 19 s on 16 vCPUs (AMD EPYC).", "PBEsol relaxation (16 atoms, 160 k-points, 5 steps): 10 s on 16 vCPUs (AMD EPYC).", "Together these used 10 vCPU-minutes."]}}